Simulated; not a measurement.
{"formula": "SrAgZn2", "space_group": "Pmn2_1", "property": "plasma frequency and Fermi velocity", "method": {"name": "r²SCAN", "program": "The DFT code and BoltzTraP2 26.3.1", "known_error": "In our tests on 28 metals, its plasma frequencies missed the measured ones by 13% in the median and were mostly too high, most of all in the magnets Fe and FeSn, at 1.7 and 2.6 times the measured."}, "notes": ["BoltzTraP2 interpolated the bands from 3465 irreducible k-points. The sums over the Fermi surface are at 300 K, without spin–orbit coupling. The plasma frequency is Drude's, unscreened. All electrons are taken to have one mean free path λ, which isn't calculated. Correlations that make electrons heavier are left out."], "structure": {"cell": {"a": 4.48, "b": 6.157, "c": 6.685}, "sites": [["Sr", "2a", 0, 0.1119, 0], ["Ag", "2a", 0, 0.6121, 0.2054], ["Zn", "2a", 0, 0.3174, 0.4987], ["Zn", "2a", 0, 0.6148, 0.7947]], "relaxed_in": "r²SCAN", "starting_structure": "a calculated one from the Open Quantum Materials Database"}, "values": {"plasma_frequency_eV": 4.89, "rms_fermi_velocity_1e5_m_per_s": 7.03, "resistivity_times_mean_free_path_1e-16_ohm_m2": 15.9, "lowest_plasma_frequency_eV": 2.49, "highest_plasma_frequency_eV": 5.92, "resistivity_times_mean_free_path_along_best_axis_1e-16_ohm_m2": 11.4, "resistivity_times_mean_free_path_along_worst_axis_1e-16_ohm_m2": 52.0}, "ground_state": {"method": "r²SCAN", "program": "dft", "energy_above_hull_meV_per_atom": 54, "magnetic_order": "none"}, "notes_on_the_results": {"notes": ["The plasma frequency is 5.92 eV along a, 5.53 along c and 2.49 along b, with a root mean square of 4.89. On their own k-mesh, these sums have 0.43 states per eV and atom at the Fermi level.", "The resistivity times λ is 11.4 × 10⁻¹⁶ Ω m² along a, 12.2 along c and 52.0 along b, with a harmonic mean of 15.9."]}, "run_times": {"this_property": ["r²SCAN single point with band energies (8 atoms, 250 k-points, bands at 81 k-points): 60 s on 4 vCPUs (Intel Xeon).", "r²SCAN single point with band energies, 9 runs (8 atoms, 250 k-points): from 16 s (bands at 200 k-points) to 47 s (bands at 480 k-points) on 16 vCPUs, summing to 4.4 min.", "BoltzTraP2, band interpolation and Boltzmann transport, 4 runs (8 atoms, 6 bands): from 6 s (200 irreducible k-points) to 11 s (1,264 irreducible k-points) on 4 vCPUs (Intel Xeon), summing to 31 s.", "BoltzTraP2, band interpolation and Boltzmann transport (8 atoms, 6 bands, 3,465 irreducible k-points): 55 s on 32 vCPUs (AMD EPYC).", "Together these used 1.8 vCPU-hours."]}}